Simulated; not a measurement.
{"material": "amorphous Zr₀.₇Ti₀.₃O₁.₄₅N₀.₃₆ on Si", "family": "amorphous insulators on silicon, germanium and other cubic channels", "design": {"channel": "Si", "host": "Zr", "guest": "Ti", "share": 0.3, "nitrogen": 0.2}, "what": "one cell of amorphous Zr₀.₇Ti₀.₃O₁.₄₅N₀.₃₆", "formula": "Ti11Zr26N14O53", "method": "Quenched from the melt with the learned potential PET-MAD, which also gave the vibrations, and relaxed with its cell in r²SCAN (our DFT code). The gap with vibrations is from one snapshot, so its difference from the gap at rest is noisy. A gap is at Γ. It passes over one filled level for every 20 anions, and up to as many empty ones that are spread over fewer than ten atoms. The optical permittivity is from r²SCAN in VASP.", "check_against_measurements": {"summary": "This method failed its check, against internal photoemission from one group on 12 channels and photoemission from seven groups on silicon. Between channels, a change in the insulator's conduction edge over the channel's valence edge was 0.68 eV off (root mean square), where 0.5 was allowed and predicting no change gives 0.70. A change of insulator was 0.69 eV off for electrons, against 0.64, and 0.87 for holes, against 0.92. Without silica, both were about twice as far off as predicting no change. Against internal photoemission, the conduction edges of insulators other than silica lay 0.5 eV too low on silicon, on average, and 0.5 eV too high on germanium. Barriers for holes were 0.7 eV too high on average, and Al₂O₃'s and HfO₂'s on silicon 0.9 to 2.3 eV too high. Nine of the alloy channels weren't compared, SiGe among them. The channel's gap, which the barrier for electrons subtracts, is unchecked, as are the density, the permittivity and the bonds.", "properties": {}}, "caveats": ["By our own rule, a cell is partly crystallised if its cations' strongest Bragg peak is over half a perfect crystal's. Glassy ones have 0.15 to 0.4 of it, and some lie between.", "The hybrid's gaps of these glasses can miss those of real films by about 2 eV either way. Silica's is 9.9 eV against a measured 8.9 (Afanas'ev and Stesmans, 2000)."], "quench_ps": 13.8, "partly_crystallised": false, "density_g_cm3": 4.932, "optical_permittivity_zz": 5.329, "gap_ev": {"r2scan": 2.787, "hse06": 3.746, "dielectric_dependent_pbe0": 3.977, "dielectric_dependent_pbe0_with_vibrations": 3.911}, "cations": {"Ti": {"anions_around": 5.273, "median_bond_angstrom": 1.969}, "Zr": {"anions_around": 6.5, "median_bond_angstrom": 2.159}}, "largest_force_left_ev_angstrom": 0.028, "structure_from_learned_potential": {"lattice_angstrom": [[11.007, 0.0, 0.0], [0.0, 11.007, 0.0], [0.0, 0.0, 11.007]], "sites_fractional": [["O", 0.5917, 0.8836, 0.046], ["O", 0.8055, 0.3641, 0.4899], ["O", 0.4824, 0.6592, 0.0777], ["O", 0.1996, 0.4667, 0.7838], ["N", 0.4555, 0.2885, 0.3939], ["O", 0.8238, 0.7885, 0.0285], ["Zr", 0.6717, 0.6687, 0.0655], ["Zr", 0.2178, 0.0308, 0.0933], ["Zr", 0.6997, 0.9715, 0.6118], ["O", 0.2606, 0.0961, 0.5427], ["Zr", 0.6605, 0.2984, 0.0616], ["O", 0.6425, 0.2584, 0.8876], ["N", 0.1096, 0.9007, 0.2035], ["Zr", 0.9526, 0.6858, 0.1322], ["Zr", 0.8917, 0.1474, 0.1261], ["O", 0.3286, 0.1849, 0.0538], ["Ti", 0.5197, 0.3006, 0.7915], ["O", 0.6376, 0.7588, 0.2339], ["O", 0.618, 0.7291, 0.8793], ["O", 0.9817, 0.2974, 0.3361], ["Ti", 0.4044, 0.2056, 0.2432], ["Ti", 0.9915, 0.9287, 0.3275], ["Zr", 0.9509, 0.7885, 0.6792], ["O", 0.014, 0.3713, 0.5981], ["N", 0.1538, 0.6669, 0.1096], ["N", 0.399, 0.1755, 0.773], ["Zr", 0.7353, 0.7488, 0.3871], ["O", 0.0194, 0.1224, 0.6424], ["O", 0.172, 0.7093, 0.3602], ["N", 0.0756, 0.1551, 0.1417], ["Ti", 0.2308, 0.7819, 0.2192], ["O", 0.6906, 0.5197, 0.636], ["O", 0.7785, 0.8065, 0.5778], ["O", 0.8418, 0.5931, 0.4392], ["Zr", 0.6924, 0.1033, 0.3416], ["N", 0.3476, 0.8802, 0.1074], ["Ti", 0.3649, 0.5432, 0.7751], ["N", 0.9806, 0.5291, 0.9892], ["O", 0.2749, 0.0888, 0.2676], ["Ti", 0.1284, 0.9977, 0.5575], ["N", 0.0198, 0.6265, 0.5878], ["O", 0.8536, 0.0332, 0.2706], ["O", 0.7783, 0.1162, 0.5171], ["Zr", 0.4125, 0.7315, 0.514], ["Zr", 0.6531, 0.6923, 0.6988], ["Ti", 0.0179, 0.6832, 0.4196], ["Ti", 0.4692, 0.0151, 0.7387], ["O", 0.842, 0.9441, 0.7595], ["O", 0.4904, 0.6021, 0.6876], ["O", 0.2362, 0.4325, 0.0315], ["Zr", 0.0265, 0.0785, 0.8239], ["O", 0.6671, 0.9281, 0.4121], ["Zr", 0.4427, 0.8007, 0.961], ["Zr", 0.2388, 0.7946, 0.7425], ["N", 0.2453, 0.319, 0.2673], ["N", 0.4193, 0.4059, 0.8798], ["O", 0.3958, 0.8054, 0.3458], ["O", 0.2895, 0.3589, 0.5597], ["O", 0.6195, 0.0035, 0.8034], ["O", 0.8356, 0.6601, 0.7452], ["O", 0.0818, 0.722, 0.8162], ["O", 0.4941, 0.3215, 0.1419], ["Zr", 0.1631, 0.4902, 0.211], ["Ti", 0.9428, 0.3832, 0.9176], ["O", 0.9958, 0.5514, 0.2692], ["O", 0.859, 0.4019, 0.7839], ["O", 0.6547, 0.4719, 0.3306], ["Zr", 0.4004, 0.2097, 0.5584], ["O", 0.3669, 0.9085, 0.8245], ["Ti", 0.3292, 0.4145, 0.3915], ["Zr", 0.5834, 0.4718, 0.4937], ["O", 0.1696, 0.489, 0.4113], ["O", 0.2847, 0.8641, 0.5808], ["O", 0.9213, 0.0364, 0.9693], ["O", 0.2763, 0.6386, 0.6365], ["O", 0.5307, 0.0706, 0.5878], ["O", 0.5345, 0.3363, 0.6291], ["Zr", 0.7464, 0.9494, 0.9456], ["O", 0.1845, 0.0689, 0.9088], ["N", 0.5301, 0.0782, 0.254], ["Zr", 0.8326, 0.4442, 0.3151], ["O", 0.5974, 0.6736, 0.4894], ["Zr", 0.4293, 0.4817, 0.0713], ["O", 0.4172, 0.5467, 0.4582], ["O", 0.5415, 0.845, 0.6418], ["O", 0.098, 0.9275, 0.7219], ["O", 0.7992, 0.5825, 0.1675], ["O", 0.7511, 0.2548, 0.2385], ["Zr", 0.1558, 0.4888, 0.5946], ["Zr", 0.9378, 0.2289, 0.5066], ["Zr", 0.1451, 0.5876, 0.9342], ["Zr", 0.2625, 0.2674, 0.9105], ["O", 0.0662, 0.2642, 0.876], ["Ti", 0.1309, 0.1959, 0.2912], ["O", 0.0525, 0.087, 0.4167], ["O", 0.7188, 0.0962, 0.0511], ["N", 0.9096, 0.7795, 0.3019], ["O", 0.6247, 0.4811, 0.0345], ["O", 0.8523, 0.3117, 0.0412], ["Zr", 0.5038, 0.8958, 0.2242], ["O", 0.3427, 0.5264, 0.2334], ["Zr", 0.8706, 0.5013, 0.6279], ["N", 0.0263, 0.8606, 0.4945], ["N", 0.3261, 0.6677, 0.8789]]}, "structure_after_r2scan": {"lattice_angstrom": [[11.241, 0.11, 0.11], [0.11, 10.849, -0.083], [0.11, -0.083, 10.888]], "sites_fractional": [["O", 0.5885, 0.8845, 0.044], ["O", 0.8098, 0.3631, 0.4896], ["O", 0.4835, 0.6602, 0.0785], ["O", 0.205, 0.459, 0.7843], ["N", 0.4549, 0.2892, 0.3929], ["O", 0.8189, 0.7903, 0.0276], ["Zr", 0.6695, 0.6669, 0.0658], ["Zr", 0.2235, 0.0319, 0.0859], ["Zr", 0.7009, 0.9737, 0.6125], ["O", 0.2559, 0.1043, 0.5444], ["Zr", 0.6609, 0.2933, 0.0671], ["O", 0.641, 0.2523, 0.8922], ["N", 0.1104, 0.9045, 0.2015], ["Zr", 0.9478, 0.6852, 0.1282], ["Zr", 0.898, 0.1538, 0.1351], ["O", 0.3309, 0.1833, 0.0501], ["Ti", 0.5204, 0.2953, 0.794], ["O", 0.6341, 0.7583, 0.2346], ["O", 0.616, 0.7201, 0.8786], ["O", 0.9763, 0.2903, 0.3266], ["Ti", 0.4034, 0.2033, 0.2392], ["Ti", 0.9927, 0.9289, 0.3286], ["Zr", 0.9502, 0.7889, 0.6817], ["O", 0.0159, 0.3688, 0.5915], ["N", 0.1457, 0.6682, 0.1042], ["N", 0.3978, 0.175, 0.7732], ["Zr", 0.7356, 0.7445, 0.3843], ["O", 0.014, 0.1217, 0.6433], ["O", 0.167, 0.6984, 0.3474], ["N", 0.08, 0.1573, 0.1382], ["Ti", 0.2252, 0.781, 0.211], ["O", 0.6918, 0.5167, 0.6364], ["O", 0.78, 0.8059, 0.5759], ["O", 0.8464, 0.5923, 0.4397], ["Zr", 0.689, 0.1014, 0.3409], ["N", 0.3461, 0.8762, 0.1056], ["Ti", 0.3662, 0.5414, 0.7692], ["N", 0.977, 0.5358, 0.9798], ["O", 0.276, 0.0878, 0.2636], ["Ti", 0.1307, 0.9971, 0.5595], ["N", 0.0179, 0.6263, 0.5873], ["O", 0.8586, 0.0367, 0.2767], ["O", 0.7766, 0.1169, 0.519], ["Zr", 0.4164, 0.734, 0.5173], ["Zr", 0.655, 0.6913, 0.6961], ["Ti", 0.0162, 0.6798, 0.4174], ["Ti", 0.471, 0.0112, 0.7391], ["O", 0.8351, 0.9436, 0.762], ["O", 0.4905, 0.6024, 0.6824], ["O", 0.2345, 0.4318, 0.0337], ["Zr", 0.0269, 0.0866, 0.8274], ["O", 0.671, 0.9279, 0.4129], ["Zr", 0.4465, 0.7968, 0.9553], ["Zr", 0.2362, 0.7974, 0.7462], ["N", 0.2482, 0.3202, 0.2688], ["N", 0.4192, 0.4067, 0.8796], ["O", 0.3968, 0.807, 0.352], ["O", 0.2996, 0.3684, 0.5649], ["O", 0.6155, 0.0038, 0.8074], ["O", 0.8342, 0.66, 0.744], ["O", 0.0826, 0.7221, 0.8164], ["O", 0.4932, 0.3199, 0.1403], ["Zr", 0.1679, 0.4972, 0.2172], ["Ti", 0.9374, 0.385, 0.9182], ["O", 0.9951, 0.5479, 0.2651], ["O", 0.859, 0.3954, 0.7807], ["O", 0.6591, 0.4742, 0.3351], ["Zr", 0.3991, 0.2081, 0.5597], ["O", 0.3667, 0.908, 0.8265], ["Ti", 0.3341, 0.4167, 0.3917], ["Zr", 0.5813, 0.4712, 0.4971], ["O", 0.1709, 0.4875, 0.4153], ["O", 0.2825, 0.8688, 0.5845], ["O", 0.9198, 0.0416, 0.9696], ["O", 0.2752, 0.639, 0.6369], ["O", 0.5308, 0.0706, 0.5861], ["O", 0.5359, 0.3335, 0.6307], ["Zr", 0.7465, 0.9523, 0.9484], ["O", 0.1853, 0.0724, 0.9039], ["N", 0.5292, 0.0773, 0.2549], ["Zr", 0.8335, 0.4414, 0.312], ["O", 0.6004, 0.6744, 0.491], ["Zr", 0.4314, 0.4824, 0.0691], ["O", 0.421, 0.5511, 0.4536], ["O", 0.5406, 0.8463, 0.6436], ["O", 0.0948, 0.929, 0.7242], ["O", 0.7991, 0.5841, 0.17], ["O", 0.7503, 0.2564, 0.2459], ["Zr", 0.1535, 0.4864, 0.5979], ["Zr", 0.9353, 0.2236, 0.5046], ["Zr", 0.1447, 0.5836, 0.9321], ["Zr", 0.2619, 0.271, 0.908], ["O", 0.0662, 0.271, 0.877], ["Ti", 0.1346, 0.1966, 0.2895], ["O", 0.0585, 0.0865, 0.4157], ["O", 0.7235, 0.097, 0.0655], ["N", 0.9093, 0.7811, 0.3032], ["O", 0.6248, 0.4798, 0.0386], ["O", 0.8505, 0.3177, 0.0483], ["Zr", 0.4978, 0.8933, 0.2234], ["O", 0.3432, 0.5317, 0.2326], ["Zr", 0.8704, 0.4996, 0.6259], ["N", 0.0285, 0.8615, 0.4947], ["N", 0.3237, 0.6662, 0.8785]]}, "run_times": ["r²SCAN and HSE06 on the channel's crystal in our DFT code (8 atoms): 26 s on 16 vCPUs (Intel Xeon).", "melt, quench and vibrations of the glass with PET-MAD, 6 runs (104 atoms): 1,707 to 2,319 s each on 4 vCPUs (AMD EPYC).", "r²SCAN relaxation of the glass in our DFT code, 6 runs (104 atoms): 176 to 435 s each on 16 vCPUs (AMD EPYC, Intel Xeon).", "levels of the glass in our DFT code, once with HSE06 and twice with dielectric-dependent PBE0, 6 runs (104 atoms): 239 to 404 s each on 16 vCPUs (AMD EPYC, Intel Xeon).", "melt and quench of the insulator on the channel with PET-MAD, 10 runs (215 atoms): 553 to 1,482 s each on 16 vCPUs (AMD EPYC, Intel Xeon).", "r²SCAN relaxation of the stack in our DFT code, 10 runs (215 atoms): 117 to 419 s each on 16 vCPUs (AMD EPYC, Intel Xeon)."]}